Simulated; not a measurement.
{"material": "amorphous SiO₂/largely crystalline HfO₂ with an oxide layer of Tm, at 3.6×10¹⁴ cations/cm²", "family": "thinner and thicker dipole layers between amorphous silica and largely crystalline hafnia", "design": {"dopant": "Tm", "codopant": null, "share": 50, "cations": 4}, "added_cations_1e14_per_cm2": {"Tm": 3.63}, "method": "Learned potentials made this structure. NEP89 quenched the two films, and PET-MAD relaxed them, and then, with every mass set to 25 u, melted the middle of the stack at 5000 K, held it at 3200 K for 4.5 ps, cooled it to 1400 K in 9 ps and then to 100 K, and relaxed it. r²SCAN in our DFT code at 500 eV (PAW, Γ point, dipole correction) then relaxed it for up to 12 steps, towards 0.12 eV/Å. Atoms tagged 0 stayed where the potentials put them, and those tagged 2 moved as one body. The undoped stacks' and crystalline oxides' values were calculated beforehand in our DFT code, with the same PAW files. A threshold shift is the vacuum step of a blank, which is the same stack with a layer of HfO₂, less this stack's. The learned potential is poor for open 4f shells, so it melted Lu in place of Tm, and only the DFT relaxation tells the two apart. There Tm is trivalent, with its 4f electrons held in the core, so their levels are left out of the gap. The blank's layer has as many cations as this one. What HSE06 adds to the blank is taken from a blank with eight. No cell was tested for whether bonds still join the silica to the hafnia.", "check_against_measurements": "At this dose the method failed its check. With La, Al and Y, mean shifts from the blank were 0.165 V off, where predicting no shift gives 0.166, though the three came out in the measured order. From the stack with no layer, which wasn't the check's zero, they were 0.05 V off. The measured values were interpolated or scaled from other doses, and the other elements and quantities are unchecked at this one. No measured shift was compared for Tm.", "limits": "There is no silicon channel, gate metal or fixed charge, and the layer was put at the interface by hand. The potentials have no explicit long-range electrostatics. PET-MAD's energies favour large dipoles more than r²SCAN's do, so it probably exaggerates differences between layers. The slab's free faces can set its gap. The melt's height is fixed by an assumed volume for each oxide, which the added thickness mostly repeats.", "note": "This is one small glass. Its step scatters from glass to glass by 0.6 to 1.2 V, depending on the layer, so only the mean of many is a prediction. A state's shares are as our DFT code divides it among the atoms, and another division would give other shares.", "caution": "Some of these results are doubtful; see the notes after them.", "zero_of_the_shifts": "The blank only adds HfO₂ to HfO₂, which should shift nothing, yet its vacuum step lies 0.21 ± 0.05 V from that of the stack with no layer, for an unknown cause. So the zero of these shifts is unsure by about that much, and those from the blank were mostly more negative than the measured ones. This layer's mean shift is negative from the blank and positive from the stack with no layer, so the calculation doesn't show which way it moves a threshold.", "threshold_shift_of_all_cells_V": {"mean": -0.012, "standard_error": 0.068, "cells": 128, "mean_from_the_stack_with_no_layer": 0.201}, "r2SCAN": {"vacuum_step_hafnia_less_silica_eV": -1.423, "slab_gap_eV": 4.218, "highest_filled_state_shares": {"O": 0.95, "Si": 0.01, "Hf": 0.02, "Tm": 0.02}, "lowest_empty_state_shares": {"O": 0.39, "Si": 0.0, "Hf": 0.61, "Tm": 0.0}, "threshold_shift_V": 0.76, "largest_force_left_eV_per_angstrom": 0.409, "dopants": {"Tm": {"effective_coordination_number": 4.99, "oxygen_bond_angstrom": 2.232, "share_of_its_oxygens_on_Si": 0.59, "share_of_its_oxygens_on_Hf": 0.53}}, "Si_O_Si_bridges": 41, "oxygens_on_one_Si": 14, "O_O_bonds": 0}, "structure_from_the_learned_potentials": {"cell_angstrom": [10.5, 10.5, 28.0], "elements": "O O O O O O O O O Si O O Si Si O Si Si Si O O O O O O O Si O O O O O Si O O O O O O O O O O Si Si Si O Si O O O Si O O O Si Si O O Si Si Si O Si O Si Si O O Si O Si Si O Hf O O Hf Hf Hf O O Hf Hf O O O O Hf O O O O Hf Hf Hf Hf Hf O O O O Hf Hf O O O Hf O Hf O O O Hf Hf O O Hf O O Hf O Hf O O O Hf Hf O O O O O O Hf O O O O O O O O O O Tm O O O Tm O Tm O Tm O", "tags": "0110111011010100010100100010011100100001110011011111110100010000010011112111221212211112112211111122211222221222112122222212122111112212221211111111111111", "positions_angstrom": [[2.528, 2.356, 7.979], [2.21, 8.952, 11.126], [8.007, 0.43, 10.145], [9.384, 2.866, 5.706], [2.973, 3.938, 11.467], [0.724, 5.247, 12.097], [3.088, 0.716, 14.893], [5.701, 1.542, 8.364], [4.177, 1.889, 10.377], [1.857, 7.656, 10.234], [9.777, 0.232, 5.976], [0.336, 7.171, 10.472], [1.121, 2.605, 8.753], [9.786, 2.274, 13.564], [4.651, 5.591, 5.436], [5.046, 5.304, 8.591], [5.757, 1.38, 6.752], [8.799, 9.534, 9.902], [10.267, 6.33, 7.792], [9.187, 2.123, 12.027], [6.161, 8.542, 8.094], [0.676, 4.146, 8.596], [5.406, 8.777, 10.885], [8.3, 8.687, 6.424], [2.06, 7.514, 8.577], [2.782, 2.344, 6.36], [0.587, 1.164, 13.69], [6.246, 7.569, 5.651], [6.214, 5.723, 7.559], [7.698, 8.23, 10.083], [9.826, 9.462, 11.104], [9.992, 6.055, 11.306], [2.756, 3.814, 5.672], [6.211, 10.37, 6.277], [6.769, 2.476, 10.746], [10.495, 1.789, 7.912], [9.468, 9.701, 8.43], [2.093, 6.323, 6.267], [4.251, 1.66, 6.138], [5.33, 6.617, 12.547], [1.457, 2.165, 10.27], [2.103, 6.622, 16.081], [6.706, 8.83, 6.597], [8.045, 3.649, 6.293], [7.803, 0.268, 14.061], [2.762, 1.459, 12.448], [3.29, 5.213, 6.255], [4.147, 7.79, 14.994], [8.584, 1.69, 14.519], [5.221, 6.61, 9.572], [2.846, 2.36, 11.12], [5.399, 4.006, 9.418], [7.106, 0.702, 12.644], [8.939, 6.657, 12.319], [1.117, 7.121, 7.306], [7.809, 1.443, 11.391], [1.428, 1.684, 5.712], [7.371, 4.934, 5.464], [9.78, 4.975, 8.558], [2.354, 5.305, 12.032], [6.162, 5.963, 5.954], [6.855, 2.518, 6.316], [9.676, 9.382, 6.86], [8.59, 4.231, 7.733], [10.389, 1.69, 6.28], [6.045, 8.039, 9.613], [3.717, 4.89, 7.785], [0.492, 8.458, 6.614], [2.557, 8.054, 15.362], [9.304, 5.177, 10.097], [5.535, 2.44, 9.704], [2.221, 1.68, 13.964], [3.349, 8.994, 22.564], [3.679, 0.807, 16.799], [6.899, 9.244, 18.965], [7.997, 4.37, 16.421], [1.6, 2.594, 22.133], [1.6, 7.843, 22.131], [1.191, 4.85, 14.969], [6.851, 6.554, 22.5], [3.267, 5.051, 18.841], [3.349, 5.179, 21.033], [5.1, 7.842, 22.132], [9.763, 2.7, 18.222], [2.169, 9.259, 16.423], [1.901, 1.389, 17.633], [5.095, 4.82, 16.185], [10.353, 10.429, 21.032], [2.979, 7.785, 18.571], [4.921, 9.669, 16.896], [10.347, 3.744, 22.557], [5.098, 9.309, 20.744], [1.116, 2.995, 18.459], [4.918, 8.699, 18.656], [5.111, 5.331, 18.022], [1.57, 9.419, 18.338], [5.038, 5.567, 14.213], [8.631, 6.432, 17.899], [10.35, 6.555, 22.5], [3.351, 1.304, 22.506], [1.6, 4.058, 20.742], [8.413, 6.396, 15.893], [6.097, 8.732, 15.526], [8.602, 9.313, 20.74], [1.602, 1.332, 20.552], [8.603, 6.584, 20.545], [8.6, 2.592, 22.126], [10.351, 8.996, 22.557], [8.731, 8.463, 18.455], [6.847, 3.743, 22.553], [5.096, 1.33, 20.546], [6.851, 1.303, 22.497], [8.678, 4.408, 18.321], [1.66, 6.25, 18.12], [5.1, 6.581, 20.548], [5.861, 9.05, 13.592], [5.098, 2.593, 22.127], [8.599, 4.061, 20.738], [8.605, 1.333, 20.544], [10.349, 5.178, 21.031], [1.602, 6.58, 20.548], [6.85, 10.426, 21.031], [0.09, 5.037, 18.966], [3.35, 3.746, 22.559], [8.063, 8.43, 16.512], [6.849, 5.178, 21.031], [3.35, 10.428, 21.037], [10.185, 10.016, 18.872], [3.452, 10.256, 18.894], [6.777, 6.794, 14.751], [1.388, 4.322, 16.942], [0.35, 7.769, 18.146], [1.603, 9.307, 20.74], [8.601, 7.845, 22.128], [5.004, 2.169, 16.826], [3.35, 6.553, 22.503], [10.35, 1.304, 22.503], [5.097, 4.059, 20.737], [6.774, 4.688, 18.932], [6.85, 8.994, 22.556], [5.587, 7.164, 17.551], [10.217, 3.679, 14.129], [5.876, 3.881, 13.879], [10.155, 6.16, 15.16], [0.349, 9.499, 12.842], [2.245, 3.161, 14.509], [6.79, 0.213, 15.313], [2.81, 6.538, 11.064], [4.008, 8.338, 12.496], [1.907, 8.408, 13.903], [7.149, 7.827, 12.421], [8.817, 9.534, 13.759], [6.524, 2.895, 15.564], [2.856, 5.556, 13.582]]}, "structure_after_r2SCAN": {"cell_angstrom": [10.5, 10.5, 28.0], "elements": "O O O O O O O O O Si O O Si Si O Si Si Si O O O O O O O Si O O O O O Si O O O O O O O O O O Si Si Si O Si O O O Si O O O Si Si O O Si Si Si O Si O Si Si O O Si O Si Si O Hf O O Hf Hf Hf O O Hf Hf O O O O Hf O O O O Hf Hf Hf Hf Hf O O O O Hf Hf O O O Hf O Hf O O O Hf Hf O O Hf O O Hf O Hf O O O Hf Hf O O O O O O Hf O O O O O O O O O O Tm O O O Tm O Tm O Tm O", "tags": "0110111011010100010100100010011100100001110011011111110100010000010011112111221212211112112211111122211222221222112122222212122111112212221211111111111111", "positions_angstrom": [[2.528, 2.356, 7.979], [2.434, 8.858, 10.971], [7.746, 0.189, 10.108], [9.384, 2.866, 5.706], [2.9, 3.767, 11.38], [0.62, 5.069, 12.019], [2.889, 0.22, 14.738], [5.701, 1.542, 8.364], [4.12, 1.776, 10.328], [1.919, 7.574, 10.206], [9.777, 0.232, 5.976], [0.375, 7.205, 10.561], [1.121, 2.605, 8.753], [9.637, 1.805, 13.47], [4.651, 5.591, 5.436], [5.046, 5.304, 8.591], [5.757, 1.38, 6.752], [8.752, 9.441, 9.87], [10.267, 6.33, 7.792], [9.007, 1.777, 11.959], [6.161, 8.542, 8.094], [0.676, 4.146, 8.596], [5.518, 8.626, 10.947], [8.3, 8.687, 6.424], [2.06, 7.514, 8.577], [2.782, 2.344, 6.36], [0.418, 0.707, 13.588], [6.246, 7.569, 5.651], [6.214, 5.723, 7.559], [7.756, 8.046, 10.002], [9.775, 9.482, 11.073], [10.008, 6.04, 11.285], [2.756, 3.814, 5.672], [6.211, 10.37, 6.277], [6.679, 2.364, 10.751], [10.495, 1.789, 7.912], [9.468, 9.701, 8.43], [2.093, 6.323, 6.267], [4.251, 1.66, 6.138], [5.132, 6.355, 12.449], [1.382, 2.058, 10.237], [1.838, 6.144, 15.954], [6.706, 8.83, 6.597], [8.045, 3.649, 6.293], [7.478, -0.038, 13.996], [2.664, 1.256, 12.382], [3.29, 5.213, 6.255], [3.914, 7.397, 14.9], [8.471, 1.206, 14.452], [5.191, 6.606, 9.555], [2.774, 2.18, 11.084], [5.363, 3.995, 9.436], [6.83, 0.512, 12.605], [9.092, 6.795, 12.36], [1.117, 7.121, 7.306], [7.599, 1.21, 11.355], [1.428, 1.684, 5.712], [7.371, 4.934, 5.464], [9.78, 4.975, 8.558], [2.254, 5.099, 11.969], [6.162, 5.963, 5.954], [6.855, 2.518, 6.316], [9.676, 9.382, 6.86], [8.59, 4.231, 7.733], [10.389, 1.69, 6.28], [6.096, 7.984, 9.596], [3.717, 4.89, 7.785], [0.492, 8.458, 6.614], [2.3, 7.566, 15.222], [9.261, 5.241, 10.08], [5.461, 2.415, 9.699], [2.011, 1.242, 13.86], [2.879, 8.392, 22.386], [3.305, 0.332, 16.697], [6.446, 8.677, 18.815], [7.633, 3.887, 16.218], [1.13, 1.991, 21.956], [1.131, 7.24, 21.954], [0.978, 4.384, 14.842], [6.382, 5.951, 22.323], [2.802, 4.464, 18.677], [2.879, 4.576, 20.856], [4.63, 7.239, 21.955], [9.353, 2.178, 18.029], [1.832, 8.762, 16.264], [1.491, 0.894, 17.452], [4.764, 4.335, 15.976], [9.884, 9.827, 20.855], [2.515, 7.263, 18.449], [4.595, 9.227, 16.801], [9.878, 3.142, 22.38], [4.629, 8.707, 20.566], [0.7, 2.49, 18.288], [4.472, 8.142, 18.488], [4.655, 4.713, 17.846], [1.136, 8.893, 18.149], [4.824, 5.218, 14.048], [8.185, 5.907, 17.76], [9.881, 5.952, 22.322], [2.882, 0.702, 22.328], [1.131, 3.456, 20.564], [8.1, 5.902, 15.757], [5.834, 8.389, 15.452], [8.133, 8.71, 20.562], [1.133, 0.729, 20.374], [8.134, 5.981, 20.368], [8.13, 1.989, 21.949], [9.881, 8.394, 22.38], [8.312, 7.927, 18.342], [6.378, 3.14, 22.376], [4.627, 0.728, 20.368], [6.382, 0.7, 22.319], [8.238, 3.872, 18.134], [1.22, 5.733, 17.966], [4.63, 5.978, 20.371], [5.647, 8.789, 13.551], [4.629, 1.99, 21.95], [8.13, 3.459, 20.561], [8.136, 0.731, 20.366], [9.88, 4.575, 20.854], [1.133, 5.978, 20.371], [6.381, 9.824, 20.854], [-0.363, 4.501, 18.791], [2.88, 3.143, 22.382], [7.714, 7.976, 16.405], [6.38, 4.576, 20.854], [2.88, 9.825, 20.86], [9.744, 9.464, 18.718], [2.999, 9.72, 18.723], [6.534, 6.442, 14.606], [0.992, 3.842, 16.798], [-0.087, 7.241, 17.922], [1.133, 8.704, 20.562], [8.132, 7.242, 21.951], [4.537, 1.784, 16.834], [2.88, 5.951, 22.326], [9.881, 0.701, 22.326], [4.628, 3.457, 20.56], [6.329, 4.096, 18.742], [6.381, 8.392, 22.379], [5.104, 6.567, 17.47], [10.054, 3.248, 13.955], [5.69, 3.549, 13.698], [9.857, 5.664, 15.073], [-0.168, 8.746, 12.872], [2.04, 2.691, 14.522], [6.46, -0.034, 15.259], [2.728, 6.352, 11.043], [3.869, 8.135, 12.439], [1.681, 7.904, 13.748], [6.967, 7.573, 12.409], [8.336, 9.105, 13.684], [6.04, 2.475, 15.444], [2.7, 5.167, 13.538]]}, "notes_on_the_results": {"known_limit": "Where our DFT code holds a lanthanide's 4f shell in the core, it uses pslibrary's PAW files with an added f projector. That projector was set by agreement with VASP, so a repeat in VASP isn't wholly independent. "}, "run_times": ["melt and quench of 2 cells with the learned potential PET-MAD, 64 runs (154 atoms): 1,906 to 5,126 s each on 4 vCPUs (AMD EPYC, Intel Xeon).", "r²SCAN relaxation in our DFT code, 128 runs (154 atoms): 114 to 823 s each on 16 vCPUs (AMD EPYC, Intel Xeon).", "HSE06 single point in our DFT code, 4 runs (154 atoms): 477 to 564 s each on 16 vCPUs (AMD EPYC)."]}